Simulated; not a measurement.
{"formula": "Li2CeBr6", "space_group": "P-31c", "property": "refractive index and optical absorption", "method": {"name": "r²SCAN+rVV10 by independent particles, moved to HSE06's gap, without excitons, local fields, phonons or spin–orbit coupling", "program": "dft", "known_error": "In our tests on 54 crystals with direct gaps over 1.2 eV, it missed the refractive index measured below the gap by 3% on average, while Abbe numbers were about a quarter too high, and absorption near the edge was often only half the measured."}, "notes": ["Local fields would lower the index and the absorption most for light polarised perpendicular to its layers. In our tests on four layered semiconductors, that index less the one within the layers was 0.2 to 0.6 too high, so a large birefringence may be half the real one, and a small one many times too small or of the wrong sign. r²SCAN+rVV10 misplaces the f levels of Ce, so the transitions from or to them are unreliable.", "The onsets share the error of HSE06's gap. In our three tests on gaps that end in an empty f level, HSE06 without spin–orbit coupling lay 0 to 1.1 eV above the measured optical gap.", "Coordinates of k are in the reciprocal axes of the conventional cell.", "The remaining notes are on the crystal's structure and ground state.", "r²SCAN leaves the 4f electron of trivalent Ce at the Fermi level, which can make an insulator a metal. A partly filled 4f shell has several states in r²SCAN, and a calculation can end in one that is up to 0.1 eV per atom above the lowest.", "The gap of a halide in r²SCAN+rVV10 is typically 25 to 35% too narrow, by our tests."], "caution": "Some of these results are doubtful; see the notes after them.", "structure": {"cell": {"a": 6.841, "c": 12.547}, "sites": [["Li", "2a", 0, 0, 0.25], ["Li", "2c", "1/3", "2/3", 0.25], ["Ce", "2d", "2/3", "1/3", 0.25], ["Br", "12i", 0.005, 0.3332, 0.1267]], "relaxed_in": "r²SCAN+rVV10", "starting_structure": "a guess, made by putting other elements into another crystal's structure, and relaxing or resizing it with learned potentials"}, "values": {"refractive_index_at_long_wavelengths": 1.99, "electronic_permittivity": 3.97, "refractive_index_at_589_nm": 2.13, "refractive_index_at_589_nm_by_polarisation": {"across c": 2.16, "along c": 2.07}, "birefringence_at_long_wavelengths": 0.061, "birefringence_at_589_nm": 0.088, "abbe_number": null, "onset_of_direct_absorption_at_1_per_μm_eV": 2.83, "onset_above_band_gap_eV": 0.19, "onset_of_direct_absorption_at_10_per_μm_eV": 2.91, "direct_absorption_at_589_nm_per_μm": 0, "efficiency_of_an_ideal_solar_cell_0.5_μm_thick_by_direct_absorption_percent": 6.9}, "ground_state": {"method": "r²SCAN+rVV10", "program": "dft", "energy_above_hull_meV_per_atom": 0, "magnetic_order": "none"}, "notes_on_the_results": {"notes": ["Every transition is moved up by 1.17 eV, which makes the least direct gap 2.65 eV, as in HSE06. That is also its band gap, to within 0.02 eV.", "The transition across r²SCAN+rVV10's least direct gap, at a point near k = (0.11, 0, 0), is forbidden or nearly so: its Kane energy 2|p|²/m is under 0.01 eV. No transition at that point up to 3.0 eV higher has a mean Kane energy of 1 eV.", "The polarisations' onsets lie close together: their spread, from where one reaches 1 per μm to where all do, is 0.02 eV.", "Up to 10 eV, the mean ε₂, smoothed by 0.1 eV, has peaks of 3.6 at 3.2 eV, 2.0 at 4.8 eV, 4.0 at 6.8 eV and 6.4 at 9.1 eV.", "The mean index rises by 0.1831 from 656 to 486 nm, for an Abbe number of 6.2, which doesn't count, since the crystal absorbs at or near those wavelengths.", "Sunlight (AM1.5G) offers 4.6 mA/cm² above the band gap of 2.64 eV, of which a film 500 nm thick on a mirror, with no reflection at its front, absorbs 3.2. With only the radiative loss of a perfect absorber with that gap, a film's efficiency would be 6.9%.", "Spin–orbit coupling, which is left out, narrows the least direct gap by 0.23 eV, and may move the onsets by as much.", "The remaining notes are on the crystal's structure and ground state.", "Its Ce comes out tetravalent, with no moment, which is doubtful in a compound without N, O, F or Cl: in our tests Ce was trivalent in all 30 such compounds that had a gap and a measured structure, though most of their formulas ask for that. So the real crystal, if it exists, may have moments on Ce, and then a narrower gap or none, whatever the method's usual error."]}, "run_times": {"this_property": ["HSE06 single point with band energies (18 atoms, 48 k-points, bands at 4 k-points): 3.6 min on 16 vCPUs (Intel Xeon).", "r²SCAN+rVV10 single point with independent-particle optics (18 atoms, 48 k-points, 175 bands, k·p interpolation between the k-points): 86 s on 4 vCPUs (Intel Xeon).", "r²SCAN+rVV10 single point with independent-particle optics (18 atoms, 48 k-points, 1 k-point for the optics, 52 empty bands): 84 s on 4 vCPUs (Intel Xeon).", "Together these used 69 vCPU-minutes."]}}